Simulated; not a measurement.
{"formula": "CaMnMo2O8", "space_group": "I-4m2", "property": "phonon spectrum", "method": {"name": "harmonic phonons by finite displacements in r²SCAN+U", "program": "Our DFT code for the forces and phonopy 4.13 for the interpolation, with our own scripts for the force constants and sums", "known_error": "In our tests of r²SCAN, 11 of 136 crystals with a measured structure had an imaginary mode, and in 7 crystals whose lowest mode was at 20i to 73i cm⁻¹, VASP's lay within 9 cm⁻¹ of it."}, "notes": ["The force constants are from frozen waves at 4 distinct wavevectors, on a superlattice that is at least 12 Å across.", "The LO–TO splitting is from Born charges and ε∞ found by perturbation theory in our DFT code with PBEsol+U, on the crystal as relaxed in PBEsol+U, with a U of 3.9 eV on Mn and 4.38 eV on Mo, so the longitudinal modes and the highest frequency are less sure than the rest.", "The zone's boundary is listed only where a wave doubles the cell.", "The dispersion's lines are in the reciprocal axes of the conventional cell, and run from Γ up to the wave that doubles the primitive cell. A point with * is interpolated, which is least sure for the lowest branches, and can make a real mode imaginary. At ζ = 0 the longitudinal modes have their shift for that direction.", "A negative frequency is an imaginary one.", "Wavevectors q are in the reciprocal axes of the conventional cell.", "The remaining notes are on the crystal's structure and ground state.", "In our tests on oxides of divalent Mn or Ni, the gap in r²SCAN with a U was mostly too narrow, by up to 1.8 eV.", "r²SCAN+U can choose the wrong magnetic order, or give one to a crystal that really has none."], "caution": "Some of these results are doubtful; see the notes after them.", "structure": {"cell": {"a": 7.15, "c": 6.593}, "sites": [["Ca", "2a", 0, 0, 0], ["Mn", "2c", 0, 0.5, 0.25], ["Mo", "2b", 0, 0, 0.5], ["Mo", "2d", 0, 0.5, 0.75], ["O", "8i", 0.1978, 0, 0.6625], ["O", "8i", 0.3074, 0, 0.0839]], "relaxed_in": "r²SCAN+U (U = 1.7 eV on Mn and 2.7 eV on Mo)", "starting_structure": "a calculated one from the Alexandria database"}, "values": {"has_imaginary_modes": true, "most_imaginary_frequency_cm-1": -72, "most_imaginary_at": "Γ", "highest_frequency_cm-1": 975, "optical_frequencies_at_gamma_cm-1": [-72, -72, 58, 74, 103, 103, 133, 149, 149, 173, 183, 183, 185, 270, 270, 270, 291, 291, 302, 338, 342, 350, 350, 373, 405, 794, 816, 816, 869, 879, 879, 907, 974], "frequencies_at_zone_boundary_cm-1": {"q = (1/2, 0, 1/2)": [-65, 47, 65, 66, 88, 104, 105, 111, 130, 141, 149, 164, 179, 190, 210, 212, 225, 278, 283, 284, 294, 318, 326, 334, 346, 358, 366, 411, 801, 819, 824, 876, 878, 908, 952, 974], "q = (0, 0, 1)": [-43, -43, 63, 63, 77, 105, 106, 135, 135, 137, 137, 140, 187, 187, 187, 196, 267, 267, 284, 290, 290, 302, 330, 333, 333, 342, 389, 391, 810, 810, 870, 888, 888, 900, 928, 971], "q = (1/2, 1/2, 0)": [41, 51, 74, 74, 88, 100, 116, 119, 127, 133, 160, 170, 172, 179, 185, 216, 222, 243, 278, 289, 292, 305, 316, 324, 358, 359, 380, 402, 800, 819, 869, 876, 891, 904, 943, 972]}, "dispersion_cm-1": {"(ζ, 0, 0)": {"ζ = 0": [-72, -71, 0, 0, 0, 58, 74, 103, 103, 133, 149, 170, 173, 183, 185, 198, 270, 270, 285, 291, 302, 308, 338, 342, 350, 351, 373, 405, 794, 816, 858, 869, 879, 907, 942, 974], "ζ = 1/6*": [-72, -62, 21, 25, 46, 66, 76, 104, 105, 132, 149, 172, 173, 184, 186, 196, 269, 272, 277, 290, 299, 311, 336, 339, 350, 351, 374, 407, 795, 816, 859, 869, 880, 906, 942, 974], "ζ = 1/2*": [-65, 40, 50, 63, 72, 104, 110, 112, 123, 141, 142, 161, 170, 188, 190, 209, 231, 267, 280, 288, 288, 315, 322, 334, 344, 360, 371, 410, 804, 816, 860, 878, 885, 904, 940, 972], "ζ = 1": [-43, -43, 63, 63, 77, 105, 106, 135, 135, 137, 137, 140, 187, 187, 187, 196, 267, 267, 284, 290, 290, 302, 330, 333, 333, 342, 389, 391, 810, 810, 870, 888, 888, 900, 928, 971]}, "(ζ, ζ, 0)": {"ζ = 0": [-72, -71, 0, 0, 0, 58, 74, 103, 103, 133, 149, 170, 173, 183, 185, 198, 270, 270, 285, 291, 302, 308, 338, 342, 350, 351, 373, 405, 794, 816, 858, 869, 879, 907, 942, 974], "ζ = 1/4*": [-60, -20, 48, 53, 79, 87, 89, 101, 122, 127, 144, 170, 172, 190, 191, 194, 261, 264, 273, 278, 298, 324, 325, 332, 340, 364, 373, 406, 795, 819, 868, 873, 878, 906, 943, 974], "ζ = 1/2": [41, 51, 74, 74, 88, 100, 116, 119, 127, 133, 160, 170, 172, 179, 185, 216, 222, 243, 278, 289, 292, 305, 316, 324, 358, 359, 380, 402, 800, 819, 869, 876, 891, 904, 943, 972]}, "(0, 0, ζ)": {"ζ = 0": [-72, -72, 0, 0, 0, 58, 103, 103, 123, 142, 149, 149, 173, 183, 183, 270, 270, 270, 272, 291, 291, 302, 339, 342, 350, 350, 373, 405, 812, 816, 816, 879, 879, 907, 945, 974], "ζ = 1/6*": [-72, -72, 15, 15, 49, 63, 99, 99, 128, 134, 147, 147, 174, 193, 193, 269, 269, 269, 271, 290, 290, 302, 340, 340, 348, 348, 372, 407, 811, 816, 816, 878, 878, 906, 946, 975], "ζ = 1/2*": [-64, -64, 57, 57, 87, 90, 90, 95, 108, 143, 143, 155, 184, 212, 212, 236, 274, 274, 276, 286, 286, 308, 325, 334, 334, 348, 366, 412, 816, 816, 817, 876, 876, 904, 947, 975], "ζ = 1": [-43, -43, 63, 63, 77, 105, 106, 135, 135, 137, 137, 140, 187, 187, 187, 196, 267, 267, 284, 290, 290, 302, 330, 333, 333, 342, 389, 391, 810, 810, 870, 888, 888, 900, 928, 971]}}, "density_of_states": {"bin_width_cm-1": 50, "percent_of_modes": [3, 10, 15, 10, 6, 12, 11, 6, 3, 0, 0, 0, 0, 0, 0, 1, 7, 6, 6, 3], "percent_imaginary": 3.2}, "mean_frequency_cm-1": null, "zero_point_energy_meV_per_atom": null, "vibrational_entropy_J_per_K_mol_atoms": null, "isochoric_heat_capacity_J_per_K_mol_atoms": null}, "ground_state": {"method": "r²SCAN+U", "program": "our DFT code", "energy_above_hull_meV_per_atom": 82, "magnetic_order": "antiferromagnetic"}, "notes_on_the_results": {"notes": ["There are imaginary modes at 3 of the 4 wavevectors that were calculated. The lowest calculated mode is 72i cm⁻¹ at Γ. It has 79% of its kinetic energy on O and 11% on Mn. O moves furthest. So the crystal would distort at 0 K, unless zero-point motion prevents it. Heat can make such a structure stable, which harmonic phonons can't show.", "The optical frequencies at Γ are without the shift of the longitudinal modes, which takes none above the highest.", "The sums over the modes don't count as values, since they need every mode to be real. With every imaginary mode, which is 3.2% of all, taken as a real one of the same size, the sums over the zone give a mean frequency of 356 cm⁻¹, a zero-point energy of 66.2 meV per atom, and at 298 K an entropy of 24.6 and a heat capacity of 19.0 J/(K·mol of atoms). The lowest gap in the spectrum runs from 412 to 794 cm⁻¹.", "The forces are those of its calculated antiferromagnetic order at 0 K."]}, "run_times": {"this_property": ["Our DFT code, r²SCAN+U single point (24 atoms, 32 k-points, spin-polarised): 67 s on 4 vCPUs (Intel Xeon).", "Our DFT code, r²SCAN+U single point, 54 runs (spin-polarised): from 12 s (24 atoms, 32 k-points) to 74 s (48 atoms, 16 k-points) on 16 vCPUs, summing to 26 min.", "Our DFT code, PBEsol+U single point, 2 runs (24 atoms, spin-polarised): 28 s (36 k-points) and 48 s (108 k-points) on 4 vCPUs (Intel Xeon).", "Our DFT code, PBEsol+U relaxation (24 atoms, 36 k-points, spin-polarised, 6 steps): 16 s on 16 vCPUs (AMD EPYC).", "Our DFT code, PBEsol+U single point with band energies (24 atoms, 108 k-points, bands at 35 k-points, spin-polarised): 15 s on 16 vCPUs (AMD EPYC).", "Our DFT code, PBEsol+U single point with band energies (24 atoms, 108 k-points, bands at 3 k-points, spin-polarised): 54 s on 4 vCPUs (Intel Xeon).", "Our DFT code, PBEsol+U DFPT permittivity and Born charges with their ground state (24 atoms, 36 k-points, further k-points of its own for the field's response, spin-polarised): 28 s on 16 vCPUs (AMD EPYC).", "phonopy, phonon spectrum and thermal properties from given force constants (12 atoms): 5 s on 4 vCPUs (AMD EPYC).", "phonopy, phonon density of states from given force constants (12 atoms): 3 s on 4 vCPUs (AMD EPYC).", "phonopy, phonon dispersion from given force constants (12 atoms): 2 s on 4 vCPUs (AMD EPYC).", "Together these used 7.3 vCPU-hours."]}}